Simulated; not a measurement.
{"subject": "Segregation of F to the coincidence interface of Ru(0001) with Ti-terminated TiN(111)", "series": ["Guests at the coincidence interface of Ru(0001) with Ti-terminated TiN(111), in which the guest changes", "F at the interfaces of Ru (hcp), in which the other material or the faces that meet changes"], "method": "Plane-wave PAW r²SCAN, at a cutoff of 570 eV, with no spin–orbit coupling, zero-point energy or entropy. The periodic cell has 187 sites and one guest for every 1.01 nm² of the interface, 10.8 Å from its images. Its size is fixed, and its second interface, whose atoms are held, is 12.9 Å away across the Ru. The learned potential PET-MAD proposed forms at the interface from 72 starts. r²SCAN relaxed 6 of those forms, mostly the likeliest to be lowest. The perfect crystal, in a cell of 96 sites, was searched likewise. The starts had the guest both on sites and in holes, and an atom that it replaces goes to the perfect crystal. A guest beside a vacancy wasn't tried, and a large one may lie lower there. Nor was it tried on the sites of the TiN or inside that, where it may lie lower. Relaxations ran to 0.015 eV/Å, looser than the program's default, on 4 k-points with a Gaussian smearing of 0.25 eV. Each energy is a single point on 25 k-points, at a smearing of 0.15 eV, with a search for lower electronic states, extrapolated to no smearing. In those the program solves a few k-points and interpolates to the rest, which isn't its default, and the search's trials take a coarser mesh. The other cells' meshes are about as dense. The other methods are such single points on r²SCAN's lowest structures, scaled to their own volume of Ru: PBEsol (510 eV, lengths × 0.9954) and RPBE (510 eV, lengths × 1.0116). Neighbours are an element's atoms up to 1.25 times as far as its nearest. A segregation energy is a form's energy less that of the guest's lowest form in the perfect crystal, so a negative one means that the interface binds it. Whether the guest would dissolve or precipitate isn't tested.", "known_errors": "In our tests on 6 cases at interfaces, twice the area moved the lowest segregation energy by 0.04 eV on average (8% of the mean size, and at most 0.11 eV), and the change in the work of separation by 0.07 eV on average (8% of the mean size, and at most 0.18 eV). Harder searches on other potentials found a form over 0.05 eV lower, in the bulk or at the interface, in none of 20 random cases, and on the faces in 4 of 20. None of those tests had a compound wire or SiO2. ", "lab_check": "Too few measurements could be compared to pass or fail our segregation energies at interfaces. Against the only one, a loosely measured enthalpy at Al's interface with Al₂O₃, r²SCAN bound the guest too weakly, by 57% of the measured size.", "clean_interface": {"method": "r²SCAN", "surface_cells_of_wire_and_partner": [16, 13], "angle_between_their_shortest_lattice_vectors_deg": 13.9, "wire_strain_percent": 0, "partner_principal_strains_percent": [0.3, 0.3], "wire_thickness_A": 12.9, "partner_thickness_A": 9.5, "wire_atoms_in_a_full_layer": 16, "wire_atoms_added_at_the_interface": 0, "wires_outer_layers": [{"atoms": 16, "spacing_from_the_partners_first_layer_A": 2.24}], "pairs_across_the_interface": {"Ru-N": {"shortest_A": 3.45}, "Ru-Ti": {"shortest_A": 2.41, "within_3.67_A": {"pairs_per_nm2": 53.3, "mean_A": 2.99}}}, "work_of_separation_J_m2": 5.19, "work_of_parting_one_layer_within_the_wire_J_m2": 4.95, "found_by": "learned potentials' searches over translations and the number of the wire's atoms, with the lowest forms relaxed in r²SCAN. The orientation and termination were chosen, and the interface was kept sharp."}, "in_the_perfect_crystal": [{"form": "in place of Ru", "r²SCAN": {"site_without_the_guest": {"neighbours": "12 Ru at a mean 2.67 Å", "Voronoi_volume_A3": 13.5}, "guest_off_that_site_A": 0.73, "guest_to_neighbours_A": {"Ru": [2.14, 2.15, 2.15]}, "guest_Voronoi_volume_A3": 13.5, "largest_move_of_the_host_A": 0.06, "guest_Bader_charge_e": -0.68}}, {"form": "interstitial", "r²SCAN": {"nearest_site_of_the_clean_cell_A": 1.68, "guest_to_neighbours_A": {"Ru": [1.99, 1.99, 1.99, 2.32, 2.32, 2.32]}, "guest_Voronoi_volume_A3": 9.9, "largest_move_of_the_host_A": 0.3, "guest_Bader_charge_e": -0.73, "above_the_lowest_eV": 1.62}}], "at_the_interface": [{"form": "interstitial, 0.4 Å from the plane, towards the TiN", "such_places_per_nm2": 0.99, "r²SCAN": {"nearest_site_of_the_clean_cell_A": 1.92, "guest_to_neighbours_A": {"Ti": [2.02, 2.02, 2.02], "Ru": [2.4, 2.4, 2.4], "N": [2.54, 2.54, 2.54]}, "guest_Voronoi_volume_A3": 10.4, "largest_move_of_the_host_A": 0.16, "guest_Bader_charge_e": -0.81, "segregation_energy_eV": -3.58}}, {"form": "interstitial, 0.5 Å from the plane, towards the TiN", "such_places_per_nm2": 2.96, "r²SCAN": {"nearest_site_of_the_clean_cell_A": 1.78, "guest_to_neighbours_A": {"Ti": [1.98, 2.0, 2.0], "Ru": [2.19, 2.42], "N": [2.46, 2.52, 2.53]}, "guest_Voronoi_volume_A3": 9.9, "largest_move_of_the_host_A": 0.25, "guest_Bader_charge_e": -0.81, "segregation_energy_eV": -3.08}}, {"form": "interstitial, 0.5 Å from the plane, towards the TiN", "such_places_per_nm2": 2.96, "r²SCAN": {"nearest_site_of_the_clean_cell_A": 1.77, "guest_to_neighbours_A": {"Ti": [1.95, 1.99, 2.0], "Ru": [2.08], "N": [2.46, 2.49, 2.54]}, "guest_Voronoi_volume_A3": 10.1, "largest_move_of_the_host_A": 0.32, "guest_Bader_charge_e": -0.8, "segregation_energy_eV": -3.03}}, {"form": "interstitial, 0.6 Å from the plane, towards the TiN", "such_places_per_nm2": 2.96, "r²SCAN": {"nearest_site_of_the_clean_cell_A": 1.67, "guest_to_neighbours_A": {"Ti": [1.95, 1.96, 2.0], "Ru": [2.01], "N": [2.46, 2.47, 2.52]}, "guest_Voronoi_volume_A3": 10.1, "largest_move_of_the_host_A": 0.34, "guest_Bader_charge_e": -0.8, "segregation_energy_eV": -2.99}}, {"form": "in place of Ru, on the plane", "such_places_per_nm2": 2.96, "r²SCAN": {"site_without_the_guest": {"neighbours": "9 Ru at a mean 2.70 Å, 3 Ti at a mean 2.80 Å and 3 N at a mean 3.81 Å", "Voronoi_volume_A3": 14.2}, "guest_off_that_site_A": 1.25, "guest_to_neighbours_A": {"Ti": [1.98, 2.01, 2.08], "N": [2.71, 2.75, 2.8]}, "guest_Voronoi_volume_A3": 13.9, "largest_move_of_the_host_A": 0.12, "guest_Bader_charge_e": -0.81, "segregation_energy_eV": -2.75}}, {"form": "in place of Ru, on the plane", "such_places_per_nm2": 2.96, "r²SCAN": {"site_without_the_guest": {"neighbours": "1 Ti at a mean 2.45 Å and 9 Ru at a mean 2.70 Å", "Voronoi_volume_A3": 14.2}, "guest_off_that_site_A": 1.4, "guest_to_neighbours_A": {"Ti": [1.99, 2.08, 2.1], "Ru": [2.46, 2.72, 3.01], "N": [2.7, 2.73, 2.81]}, "guest_Voronoi_volume_A3": 13.6, "largest_move_of_the_host_A": 0.17, "guest_Bader_charge_e": -0.82, "segregation_energy_eV": -2.73}}], "lowest_form": {"segregation_energy_eV": {"r²SCAN": -3.58, "PBEsol": -3.62, "RPBE": -3.23}, "agreement": "The methods agree on the sign. In r²SCAN, PBEsol and RPBE the interface binds the guest. They span 0.39 eV, or 11% of the largest."}, "cohesion": {"method": "The cell is parted between its two materials by 13 Å of vacuum, with a dipole correction, and relaxed. The change in the work of separation is the guest's energy on the faces less that in its lowest form at the interface (Rice and Wang's measure), so a positive one strengthens it and a negative one embrittles it. This is ideal brittle parting, with no plasticity, and it matters only as far as the guest gathers there. r²SCAN relaxed 6 of the potential's forms on the faces. The two materials stay joined at the cell's second interface.", "lab_check": "This sort missed its lab check, of the sign of a guest's effect on adhesion. With the guest in the lowest form that counted on either face, r²SCAN (in some cases r²SCAN+rVV10) had the right sign in 12 of 13 cases where it lowers a measured adhesion, and in 6 of 11 where it raises one (3 of 11 before we found values on oxides' faces unsound, and stopped counting them). With the guest kept on the wire's face those were 9 of 13 and 9 of 11. Most of the measurements are loose, and a bare face can be far more reactive than a real one.", "doubts": ["Some of these results are doubtful; see the notes after them."], "with_the_guest_on_the_face_of_the_wire": {"form": "added, 1.6 Å beyond the outermost plane of the face of Ru", "r²SCAN": {"guest_to_neighbours_A": {"Ru": [2.25, 2.25, 2.26]}, "largest_move_of_the_host_A": 0.04, "guest_Bader_charge_e": -0.67, "change_in_work_function_eV": 0.12, "segregation_energy_eV": -5.06}, "change_in_work_of_separation_eV_per_guest": {"r²SCAN": -1.48, "PBEsol": -1.67, "RPBE": -1.74}, "at_this_coverage": {"r²SCAN": {"J_m2": -0.23, "percent_of_the_clean_work": -4.5}}, "agreement": "The methods agree on the sign. In r²SCAN, PBEsol and RPBE it lowers the work of this parting, which isn't the easiest. They span 0.26 eV, or 15% of the largest."}, "with_the_guest_on_the_face_of_the_other_material": {"form": "added, 1.2 Å beyond the outermost plane of the face of TiN", "r²SCAN": {"guest_to_neighbours_A": {"Ti": [2.13, 2.13, 2.13], "N": [2.91, 2.91, 2.91]}, "largest_move_of_the_host_A": 0.02, "guest_Bader_charge_e": -0.83, "change_in_work_function_eV": -0.06, "segregation_energy_eV": -7.3}, "change_in_work_of_separation_eV_per_guest": {"r²SCAN": -3.72, "PBEsol": -3.86, "RPBE": -3.89}, "at_this_coverage": {"r²SCAN": {"J_m2": -0.59, "percent_of_the_clean_work": -11.3}}, "agreement": "The methods agree on the sign. In r²SCAN, PBEsol and RPBE it lowers the work of separation of the interface. They span 0.17 eV, or 4% of the largest."}, "notes_on_the_results": {"doubts": ["In r²SCAN, PBEsol and RPBE, on the faces, the cell without the guest is magnetic, and the guest can change its moments.", "The clean Ru parts more easily within itself, so this isn't where the joint would break, and its own atoms may also gain by staying on the other face."]}}, "structure": {"about": "The lowest form at the interface, relaxed in r²SCAN, in Å, from the guest outwards. The interface is normal to z.", "cell": [[10.817, 0.0, 0.0], [-5.409, 9.368, 0.0], [5.409, -3.123, 22.366]], "atoms": "F 0.00 0.00 0.00; Ti -1.32 -1.37 0.69; Ti -0.53 1.83 0.69; Ti 1.85 -0.45 0.69; Ru 1.40 -0.85 -1.75; Ru -1.45 -0.78 -1.74; Ru 0.03 1.65 -1.75; N -1.68 0.45 1.85; N 0.45 -1.68 1.85; N 1.23 1.23 1.85; Ti 0.00 0.00 3.04; Ru 2.70 1.45 -1.53; Ru -0.11 -3.07 -1.53; Ru -2.61 1.63 -1.53; Ti 0.87 -3.37 0.70; Ti -3.36 0.93 0.70; Ti 2.49 2.44 0.70; N 3.37 -0.96 1.91; N -2.52 -2.44 1.91; N -0.85 3.40 1.91; Ru -0.03 -1.58 -3.76; Ru 1.37 0.77 -3.76; Ru -1.36 0.81 -3.76; Ti 2.92 0.73 3.08; Ti -0.83 -2.89 3.08; Ti -2.09 2.17 3.08; Ti 2.09 -2.17 3.09; Ti 0.84 2.90 3.09; Ti -2.93 -0.72 3.09; Ru 2.67 -3.11 -1.53; Ru 1.35 3.88 -1.53; Ru -4.04 -0.76 -1.53; Ru 4.04 -0.86 -1.52; Ru -2.77 -3.07 -1.52; Ru -1.28 3.94 -1.52; N 1.66 -0.48 4.30; N -0.42 1.68 4.30; N -1.25 -1.20 4.30; Ti -2.06 -4.13 0.69; Ti -2.55 3.85 0.69; Ti 4.61 0.28 0.69; Ti 3.78 -2.65 0.73; Ru 2.71 -1.57 -3.71; Ru -2.73 -1.56 -3.71; Ru 0.00 3.14 -3.71; N 4.15 1.94 1.87; N -0.39 -4.57 1.87; N -3.76 2.62 1.87; N -4.59 -0.26 1.90; N 2.52 -3.85 1.90; N 2.07 4.11 1.90; Ru 1.32 -3.90 -3.67; Ru 2.71 3.10 -3.68; Ru -4.05 0.81 -3.67; N 2.49 2.41 4.31; N 0.84 -3.37 4.31; N -3.34 0.96 4.31; Ru 4.08 0.78 -3.67; Ru -1.38 -3.92 -3.67; Ru -2.72 3.15 -3.67; Ru -5.38 1.57 -1.51; Ti 0.42 -1.68 5.55; Ti 1.24 1.21 5.55; Ti -1.67 0.47 5.55; Ru -4.08 3.94 -1.51; Ti 4.98 -1.44 3.09; Ru 1.35 -0.79 -5.84; Ru -1.37 -0.77 -5.84; Ru 0.00 1.58 -5.84; Ti 1.26 -5.05 3.08; Ti 3.74 3.62 3.08; Ti -5.01 1.44 3.08; Ti -5.41 3.12 0.70; N 4.57 0.24 4.33; N -2.07 -4.08 4.33; N -2.50 3.84 4.33; N 3.74 -2.64 4.34; Ru 5.40 -3.12 -1.55; N 5.41 -3.12 1.93; Ti 3.32 -0.96 5.57; Ti -2.49 -2.40 5.57; Ti -0.83 3.36 5.57; Ru -0.02 -3.14 -5.80; Ru 2.73 1.57 -5.80; Ru -2.72 1.59 -5.80; Ru 4.04 -3.89 -3.67; Ru 5.41 -1.55 -3.67; N 0.00 0.00 6.72; Ti 4.17 -4.34 3.09; Ti 6.64 -1.95 0.73; Ru 2.69 -3.13 -5.79; Ru 4.06 -0.78 -5.79; Ru -2.72 -3.13 -5.79; Ru 1.36 3.91 -5.79; Ru -4.07 -0.77 -5.79; Ru -1.36 3.92 -5.79; Ti -0.40 -4.55 5.56; Ti 4.14 1.93 5.56; Ti -3.74 2.62 5.56; Ti 2.50 -3.85 5.57; Ru -5.41 3.13 -3.64; N 2.88 0.73 6.75; N -0.81 -2.86 6.75; N -2.07 2.13 6.75; N 2.06 -2.17 6.76; N 0.85 2.87 6.76; N -2.91 -0.70 6.76; Ti 5.81 -4.77 0.73; N -5.41 3.12 4.32; Ru -6.78 3.87 -1.51; Ru -5.41 1.57 -5.79; Ru -4.07 3.91 -5.79; Ti 1.63 -0.48 7.90; Ti -1.24 -1.17 7.90; Ti -0.40 1.66 7.90; Ru -0.01 -1.57 -7.94; Ru 1.36 0.78 -7.94; Ru -1.36 0.80 -7.94; N 6.65 -1.92 4.34; Ti 6.23 -0.24 5.57; Ti 5.41 -3.12 5.60; Ru 5.40 -3.12 -5.79; Ti 7.08 -3.59 3.09; N 4.94 -1.45 6.80; N 3.75 3.63 6.77; N 1.26 -5.07 6.77; N -5.02 1.44 6.77; Ru 2.71 -1.58 -7.95; Ru 0.01 3.15 -7.95; Ru -2.73 -1.56 -7.95; Ru 6.75 -3.91 -3.67; Ti 2.54 2.40 7.95; Ti 0.81 -3.40 7.95; Ti -3.35 1.00 7.95; N 5.82 -4.80 4.34; Ru -2.70 3.14 -7.96; Ru -4.07 0.79 -7.96; N 4.19 -4.36 6.80; Ti 3.66 -2.71 7.93; Ti 4.53 0.26 7.94; Ru -6.76 3.90 -5.79; Ru -1.35 5.47 -7.96; Ru -5.42 -1.57 -7.96; Ti -5.41 3.12 7.93; Ru -5.41 3.12 -7.96; Ti 2.92 -5.57 7.94; Ru -1.38 -0.76 -10.02; Ru 1.35 -0.81 -10.02; Ru 0.02 1.58 -10.02; Ru 0.00 0.00 10.17; N 7.09 -3.56 6.80; Ru -6.76 0.77 -7.96; Ru -4.06 5.46 -7.96; Ti 6.63 -1.82 7.93; Ru 1.36 -2.27 10.16; Ru 1.28 2.31 10.16; Ru -2.64 -0.04 10.16; Ru 2.73 -0.01 10.15; Ru -1.37 -2.36 10.15; Ru -1.36 2.37 10.15; Ru -0.01 -3.12 -10.05; Ru 2.71 1.56 -10.05; Ru -2.70 1.57 -10.05; Ti 7.50 -5.28 5.57; Ru 4.04 -0.80 -10.07; Ru -2.72 -3.09 -10.07; Ru -1.33 3.90 -10.07; Ru 2.71 -3.15 -10.07; Ru -4.09 -0.77 -10.07; Ru 1.37 3.92 -10.07; Ti 5.92 -4.84 7.93; Ru 4.08 2.30 10.14; Ru -0.05 -4.69 10.14; Ru -4.04 2.38 10.14; Ru 4.10 -2.29 10.26; Ru 2.67 -4.57 10.16; Ru -4.05 3.90 -10.08; Ru -5.42 1.56 -10.08; Ru 5.52 -0.03 10.16; Ru -8.11 3.13 -7.96; Ru -6.78 5.46 -7.96; Ru 5.41 -3.12 -10.10; Ru 5.34 -4.67 10.26; Ti 8.77 -4.05 7.94; Ru 6.78 -2.41 10.26; Ru -6.76 3.92 -10.08; Ru -9.47 5.47 -7.96; Ru 8.03 -4.76 10.16"}, "run_times": ["relaxations with the learned potential PET-MAD, which propose the guest's sites, 4 runs (96 to 187 atoms): 73 to 499 s each on 16 vCPUs (AMD EPYC, Intel Xeon).", "r²SCAN relaxation, 6 runs (96 to 97 atoms): 98 to 581 s each on 8 vCPUs (AMD EPYC).", "r²SCAN single point, with a search for lower electronic states, in the DFT code, 4 runs (96 to 187 atoms): 32 to 138 s each on one H200.", "PBEsol stresses of the perfect crystal, for its lattice, in the DFT code (2 atoms): 13 s on 16 vCPUs (AMD EPYC).", "PBEsol single point, with a search for lower electronic states, in the DFT code, 2 runs (96 atoms): 569 to 677 s each on 8 vCPUs (AMD EPYC).", "RPBE stresses of the perfect crystal, for its lattice, in the DFT code (2 atoms): 13 s on 16 vCPUs (AMD EPYC).", "RPBE single point, with a search for lower electronic states, in the DFT code, 2 runs (96 atoms): 547 to 587 s each on 8 vCPUs (AMD EPYC).", "r²SCAN relaxation, 8 runs (187 to 188 atoms): 249 to 530 s each on 16 vCPUs (AMD EPYC, Intel Xeon).", "r²SCAN single point, with a search for lower electronic states, in the DFT code, in which at least one calculation stopped for want of memory, 2 runs (187 to 188 atoms): 1,266 to 1,553 s each on 16 vCPUs (AMD EPYC).", "r²SCAN single point, with a search for lower electronic states, in the DFT code (188 atoms): 155 s on one H100.", "r²SCAN single point, with a search for lower electronic states, in the DFT code, 5 runs (187 to 188 atoms): 1,386 to 6,307 s each on 16 vCPUs (AMD EPYC, Intel Xeon).", "PBEsol single point, with a search for lower electronic states, in the DFT code, in which at least one calculation stopped for want of memory, 2 runs: 74 to 92 s each on 16 vCPUs (AMD EPYC, Intel Xeon).", "PBEsol single point, with a search for lower electronic states, in the DFT code, 5 runs (187 to 188 atoms): 1,436 to 2,469 s each on 32 vCPUs (AMD EPYC 9755, Intel Xeon).", "RPBE single point, with a search for lower electronic states, in the DFT code, in which at least one calculation stopped for want of memory, 2 runs: 77 to 105 s each on 16 vCPUs (AMD EPYC, Intel Xeon).", "RPBE single point, with a search for lower electronic states, in the DFT code, 5 runs (187 to 188 atoms): 923 to 2,494 s each on 32 vCPUs (AMD EPYC, AMD EPYC 9755, Intel Xeon).", "r²SCAN relaxation, 8 runs (187 to 188 atoms): 936 to 2,539 s each on 32 vCPUs (AMD EPYC, AMD EPYC 9755, Intel Xeon).", "r²SCAN single point, with a search for lower electronic states, in the DFT code, 4 runs (187 to 188 atoms): 2,356 to 5,261 s each on 32 vCPUs (AMD EPYC, Intel Xeon)."]}